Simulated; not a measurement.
{"formula": "CaRu2C2", "space_group": "I4/mmm", "property": "optical response and colour of a metal", "method": {"name": "r²SCAN", "program": "dft", "known_error": "In our tests on 21 metals, its reflectance near 633 nm missed the measured one by 4 percentage points in the median, but by 19 to 28 in copper, TiN and AuAl₂, and in an earlier test by 38 in VN."}, "notes": ["The spectrum is that of independent particles, without local fields or spin–orbit coupling. The free electrons' damping isn't calculated, but taken as 0.1 eV. The transitions between bands are smeared by 0.1 eV, and their lifetimes, which would smooth peaks and dips, are left out.", "A reflectance is a flat surface's at normal incidence, and the colour is that of its mirror reflection in daylight. They and ε are means over polarisations. The film is free-standing and has that mean ε, and the sunlight is AM1.5G. The sphere is far smaller than the wavelength, and a value for a range is a mean over photon energy. The dip is the lowest clear local minimum from 390 to 750 nm, and its place is only rough.", "The lowest plasmon is taken as the first energy at which ε₁ rises through zero with an ε₂ under 2, or under 5 if that zero is sharp. The strongest peak of energy loss can lie far higher. Over 8 eV ε₁ often grazes zero, so the plasmon can be many eV wide, and another zero could have counted. Its energy hasn't been tested against measurement."], "caution": "The crystal's structure or ground state is in some doubt; see the notes after the results.", "structure": {"cell": {"a": 3.788, "c": 9.922}, "sites": [["Ca", "2a", 0, 0, 0], ["Ru", "4d", 0, 0.5, 0.25], ["C", "4e", 0, 0, 0.3291]], "relaxed_in": "r²SCAN", "starting_structure": "a guess, made by putting other elements into a structure that a learned potential had relaxed, and scaling its cell"}, "values": {"unscreened_plasma_energy_of_free_electrons_eV": 3.54, "least_unscreened_plasma_energy_over_polarisations_eV": 2.26, "polarisation_of_plasmon_and_onset": "across c", "lowest_plasmon_eV": 13.22, "interband_onset_eV": null, "reflectance_percent": {"450 nm": 35, "550 nm": 41, "633 nm": 34, "650 nm": 33}, "permittivity_at_633_nm": {"ε1": 7.7, "ε2": 9.2}, "dip_in_reflectance": {"wavelength_nm": 670, "reflectance_percent": 33}, "interband_ε2": {"0.5 eV": 26, "0.75 eV": 19, "1 eV": 12, "1.25 eV": 11, "1.5 eV": 10, "2 eV": 9.6, "3 eV": 10, "5 eV": 6.2}, "colour_CIELAB": {"L*": 68, "a*": -3, "b*": 4, "C*": 6}, "sunlight_absorbed_by_an_opaque_piece_percent": 57, "daylight_through_a_10_nm_film_percent": 36, "width_of_hyperbolic_range_eV": 0.0, "absorption_of_a_small_sphere_in_water_um2_per_um3": {"400 to 700 nm": 13, "700 to 1350 nm": 10}, "mean_interband_ε2_from_800_to_2500_nm": 15}, "ground_state": {"method": "r²SCAN", "program": "dft", "energy_above_hull_meV_per_atom": 217, "magnetic_order": "none"}, "notes_on_the_results": {"notes": ["The free electrons' plasma energy is 3.54 eV (4.0 across c and 2.3 along c). The plasmon is given for light polarised across c, where the crystal conducts best. That polarisation's ε₁ first rises through zero at 1.20 eV, but with an ε₂ of 15 that is too damped to count as a plasmon. The lowest zero that is sharp, or has little loss, is the plasmon at 13.22 eV.", "Up to 8 eV, the mean ε₂ of the transitions between bands has local peaks of 13 at 2.2 eV, 13 at 3.8 eV and 12 at 5.9 eV. For light polarised across c, the ε₂ of the transitions between bands is already over 1 at 0.3 eV, the lowest energy that is looked at, so no onset is given. A clear window, in which it stays under 1 just above the plasmon, is looked for only where the plasmon lies under 5 eV.", "At 633 nm, by axis, ε is 8.0 + 12i across c and 7.0 + 3.7i along c. Depending on the polarisation, it reflects 39% across c and 24% along c, a contrast of 15 points.", "Between 0.5 and 5 eV, a small sphere of it in water absorbs with its most prominent peak at 4.56 eV, where its cross-section for each volume is 44 μm² per μm³ and ε is 0.04 + 7.8i for the polarisation that absorbs most. The sphere's plasmon needs ε₁ near −3.5 and a small ε₂.", "From 5.91 eV to 8 eV, the highest that is looked at, ε₁ is negative for one polarisation and positive for another, and that is the widest of several such stretches. But to count as hyperbolic it has to be larger in size than ε₂ in both, and no such range is 0.05 eV wide. Within that stretch it comes nearest at 6.40 eV, where ε is −4.8 + 7.9i across c and 4.0 + 4.8i along c.", "The remaining notes are on the crystal's structure and ground state.", "Another structure of this formula, one from Alexandria in space group Fddd, lies 211 meV per atom below the crystal."]}, "run_times": {"this_property": ["r²SCAN single point with independent-particle optics (5 atoms, 864 k-points, 64 bands, k·p interpolation between the k-points): 35 s on 4 vCPUs (AMD EPYC)."]}}